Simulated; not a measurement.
{"formula": "BS2", "space_group": "P2_1/c", "property": "point defect", "of": {"defect": "F on S's site", "site": ["S", "4e", 0.3886, 0.7393, 0.7845]}, "method": {"name": "r²SCAN+rVV10 supercell at one k-point, searched from several starting structures in PBEsol, corrected for its size, and set against HSE06's band edges", "program": "VASP 6.6.1, with our DFT code for the band edges and the permittivity, and pydefect 0.10.1 for the correction"}, "notes": ["Charges from +1 to −1 were calculated, in a supercell of 72 atoms whose images lie 10.5 Å apart. There, at one mean-value k-point, away from Γ, VASP relaxed 13 defect structures with PBEsol, and then, with r²SCAN+rVV10, the best at each charge that the defect held. A relaxation stops, often at its first step in the second functional, once it is predicted to gain under 4 meV more in the first or 8 meV in the second, and that gain is counted. One that runs out of steps may have up to 50 meV left. The size correction (after Kumagai and Oba) uses a static permittivity of 2.9 to 6.7 by axis. Of three sites it is on the one that is lowest at a charge of +1, by 0.26 and 0.38 eV in PBEsol. Its other charges were started only there, and on another site its levels may differ. Of the four sites that S has, only three were calculated.", "The remaining notes are on the crystal's structure and ground state.", "The gap in r²SCAN+rVV10 is typically 20 to 30% too narrow, by our tests."], "caution": "Some of these results are doubtful; see the notes after them.", "structure": {"cell": {"a": 6.806, "b": 10.544, "c": 7.683, "beta": 117.68}, "sites": [["B", "4e", 0.02, 0.1344, 0.2516], ["B", "4e", 0.1728, 0.6334, 0.7655], ["S", "4e", 0.0832, 0.1977, 0.759], ["S", "4e", 0.2451, 0.5857, 0.2753], ["S", "4e", 0.245, 0.0329, 0.2728], ["S", "4e", 0.3886, 0.7393, 0.7845]], "relaxed_in": "r²SCAN+rVV10", "starting_structure": "a calculated one from the Materials Cloud three-dimensional crystals database, as copied in the data set Massive Atomic Diversity"}, "values": {"host_band_gap_eV": 3.27, "stable_charges": [0, -1], "transition_levels": [{"charges": "0/-1", "above_valence_band_eV": 1.79, "below_conduction_band_eV": 1.48}], "formation_energy_with_fermi_level_at_valence_band_top_eV": {"0": 1.47, "-1": 3.26}, "formation_energy_with_fermi_level_in_mid_gap_eV": 1.47, "growth_for_these_energies": {"favours_the_defect": "most", "chemical_potentials_from_elements_at_0_K_eV": {"F": -3.8, "S": -0.3}, "in_equilibrium_with": ["solid BSF from our own calculations"]}, "unpaired_electrons": {"0": 1, "-1": 0}, "capture_of_a_carrier": {"charge_before": -1, "captures": "hole", "zero_phonon_line_eV": 1.79, "relaxation_energy_eV": 0.37, "mean_phonon_energy_meV": 53, "huang_rhys_factor": null, "classical_barrier_to_nonradiative_capture_eV": 1.37, "emission_peak_if_radiative_eV": 1.42, "emission_width_at_300_K_eV": 0.37}}, "ground_state": {"method": "r²SCAN+rVV10", "program": "our DFT code", "energy_above_hull_meV_per_atom": 0, "magnetic_order": "none"}, "notes_on_the_results": {"notes": ["Aligned by the mean electrostatic potential, HSE06's valence-band top lies 0.38 eV below r²SCAN+rVV10's, and its conduction-band bottom 0.23 eV above r²SCAN+rVV10's, whose gap is 2.65 eV with the supercell's settings. Unless it is said below, a deep level stays put while those edges move, so its depth changes by that edge's shift.", "At a charge of 0, with one unpaired electron and 69% of the atoms' spin on one S, it has 1 B at 1.34 Å, where S had 1 B at 1.80 Å and 1 S at 2.07 Å (of which 1 S is now 2.74 Å away), and lies 0.4 Å off the site. At a charge of −1, it has 1 B at 1.34 Å, where S had 1 B at 1.80 Å and 1 S at 2.07 Å (of which 1 S is now 2.94 Å away), and lies 0.6 Å off the site, and one S atom has moved 0.8 Å off its site.", "At a charge of −1 the defect can capture a hole from the valence-band top, which frees 1.79 eV. The atoms then move, by 5.3 amu^½ Å in mass-weighted distance, and give 0.37 eV to phonons, so the emission peaks at 1.42 eV. Of that relaxation, 0.03 eV is the correction for the cell's size, mostly for the ions' polarisation beyond it. The motion and its forces are only those within the cell. By the forces that set off that motion, the phonons' mean energy is 53 meV, and so the Huang–Rhys factor is 7.0. That makes the band 0.33 eV wide at half its height in the cold, and 0.37 eV at 300 K. The two states' parabolas cross 1.4 eV up, which is the classical barrier to capture without light. Any error in HSE06's gap passes into these energies. Stiff modes rule the phonons' mean energy, and far softer ones the atoms' motion, so that Huang–Rhys factor can't be trusted. In our tests in GaN, this method's emission peaks were 0.15 to 0.9 eV too low.", "With the Fermi level at the valence-band top, the formation energy is 2.53 eV at a charge of +1. By these runs that charge is never stable, and in a larger cell the defect may not keep it.", "F₂ is taken as no richer than at 1000 K and 1 bar, and all else is at 0 K. With the Fermi level less than 0.01 eV below the conduction-band bottom its energy is below zero, so it would form until it had pushed the Fermi level back.", "Only the nearest neighbours are listed, so longer bonds may be left out. HSE06 often makes so wide a gap too narrow, by a few tenths of an eV or, in the widest, by over 2 eV, so levels may lie further from one edge or both than is given, and one just inside the true gap may be missed. The edges' error also passes into the formation energies of charged states, and of those with a shallow or localised carrier."], "on_the_method": {"known_error": "Twenty donors' levels were 0.15 eV from measured ones on average, but the seven deeper than 0.1 eV were 0.4 off and the worst 1.4; formation energies were 0.5 eV off for Schottky and Frenkel pairs, nearly all in halides, and a like calculation of neutral oxygen vacancies was 0.8 eV off."}}, "run_times": {"this_property": ["Our DFT code, r²SCAN single point (24 atoms, 24 k-points): 14 s on 4 vCPUs (AMD EPYC).", "Our DFT code, r²SCAN single point (24 atoms, 90 k-points): 12 s on 16 vCPUs (AMD EPYC).", "Our DFT code, r²SCAN single point with band energies, 3 runs (24 atoms, 24 k-points): from 9 s (bands at 43 k-points) to 16 s (bands at 73 k-points) on 16 vCPUs (AMD EPYC), summing to 35 s.", "Our DFT code, HSE06 single point with band energies (24 atoms, 24 k-points, bands at 3 k-points): 82 s on 32 vCPUs (AMD EPYC).", "Our DFT code, r²SCAN single point with band energies (24 atoms, 48 k-points, bands at 4 k-points): 9 s on 16 vCPUs (AMD EPYC).", "Our DFT code, r²SCAN DFPT Γ-point phonons, permittivity and Born charges with their ground state (24 atoms, 32 k-points, further k-points of its own for the field's response): 64 s on 16 vCPUs (AMD EPYC).", "pydefect, finite-size charge corrections, 13 runs: 2 to 3 s each on 4 vCPUs (AMD EPYC), summing to 33 s.", "Its runs, timed or not, include those on the perfect crystal, and any on an element, but not those behind its hull of competing phases."]}}